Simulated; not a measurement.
{"formula": "Sc2Mg2Ag2AuTl", "space_group": "P-4m2", "property": "Bader charges", "method": {"name": "r²SCAN, with Bader's analysis of the density", "program": "our DFT code", "known_error": "In our tests on over 100 crystals, our DFT code's and VASP's mean charges of an element differed by 0.01 e in the median, and by about 0.3 e at most, in perchlorates, where our DFT code's match a calculation with all the electrons."}, "notes": ["Sites are numbered by element in the order of the structure's list, and are given only where an element's atoms differ by 0.05 e or more.", "A Bader charge is not an oxidation state: in a salt it's usually smaller, and in an alloy it also counts how the atoms share the space.", "Our own script averages the atoms' charges, and gives any maximum of the density on a bond between two like atoms of a non-metal or metalloid to those atoms.", "Electrons between the atoms, as in an electride, count as an atom's unless the density has a maximum there.", "The values leave out spin–orbit coupling."], "structure": {"cell": {"a": 4.779, "c": 6.844}, "sites": [["Sc", "2g", 0, 0.5, 0.2367], ["Mg", "2g", 0, 0.5, 0.7629], ["Ag", "1a", 0, 0, 0], ["Ag", "1c", 0.5, 0.5, 0.5], ["Au", "1b", 0.5, 0.5, 0], ["Tl", "1d", 0, 0, 0.5]], "relaxed_in": "r²SCAN", "starting_structure": "a calculated one from the Open Quantum Materials Database"}, "values": {"mean_charges_e": {"Sc": 1.55, "Mg": 1.56, "Ag": -1.25, "Au": -2.13, "Tl": -1.57}, "charges_of_unlike_sites_e": {"Ag1": -1.33, "Ag2": -1.18}, "mean_basin_volumes_Å3": {"Sc": 11.8, "Mg": 6.3, "Ag": 27.1, "Au": 32.5, "Tl": 33.3}}, "ground_state": {"method": "r²SCAN", "program": "our DFT code", "energy_above_hull_meV_per_atom": 2, "magnetic_order": "none"}, "run_times": {"this_property": ["Our DFT code, r²SCAN single point with Bader charges (8 atoms, 576 k-points): 46 s on 4 vCPUs (Intel Xeon)."]}}